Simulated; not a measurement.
{"formula": "BN", "space_group": "P-6m2", "property": "band gap under pressure", "method": {"name": "r²SCAN+rVV10, from cells of slightly less and more volume with the shape and atoms relaxed, at 0 K", "program": "dft", "known_error": "In our tests of r²SCAN on nine mostly stiff crystals without moments, the gap's dE/d ln V was on average 1.0 eV from the measured one and its dE/dP 7 meV per GPa, though a soft crystal's error per GPa can be many times that."}, "notes": ["Its molecules, chains or layers are only weakly bound to one another, so the modulus, and any slope per GPa, is rough.", "The remaining notes are on the crystal's structure and ground state.", "The gap in r²SCAN+rVV10 is typically 20 to 30% too narrow, by our tests."], "caution": "Some of these results are doubtful; see the notes after them.", "values": {"gap_slope_with_pressure_meV_per_GPa": -13.4, "gap_slope_with_log_volume_eV": 0.48, "least_direct_gap_slope_with_log_volume_eV": 1.49, "hydrostatic_bulk_modulus_GPa": 35.7}, "measured": ["Measured on BN (c-BN, F-43m): bulk modulus 377 GPa.", "Measured on BN (c-BN, F-43m): bulk modulus 398.6 GPa.", "Measured on BN (P63/mmc): pressure slope of the gap -36 meV/GPa (for the indirect gap, from the optical absorption edge)."], "structure": {"cell": {"a": 2.5, "c": 6.508}, "sites": [["B", "1a", 0, 0, 0], ["B", "1d", "1/3", "2/3", 0.5], ["N", "1b", 0, 0, 0.5], ["N", "1e", "2/3", "1/3", 0]], "relaxed_in": "r²SCAN+rVV10", "starting_structure": "a calculated one from the Alexandria database"}, "ground_state": {"method": "r²SCAN+rVV10", "program": "dft", "energy_above_hull_meV_per_atom": 0, "band_gap_eV": 4.86, "magnetic_order": "none"}, "notes_on_the_results": {"notes": ["With 2% less and more volume (steps of 0.02 in ln V), and the shape and atoms relaxed, the pressure changes by +0.79 and −0.64 GPa, which is a bulk modulus of 35.7 GPa. Each 1% of volume changes a by 0.03% and c by 0.94%.", "The r²SCAN+rVV10 gap changes by −8 meV when squeezed and by +11 meV when stretched, so dE/d ln V is 0.48 eV and dE/dP is −13.4 meV per GPa.", "The least direct gap changes by −31 meV when squeezed and by +28 meV when stretched, so its dE/d ln V is 1.49 eV and its dE/dP is −41.8 meV per GPa.", "A slope of under 1 eV in the volume is within the method's error, so even its sign is unsure."]}, "run_times": {"this_property": ["r²SCAN+rVV10 relaxation in a fixed cell, 5 runs (4 atoms, 1,350 k-points, 1 step): 7 to 8 s each on 4 vCPUs (AMD EPYC), summing to 36 s.", "r²SCAN+rVV10 single point with band energies, 3 runs (4 atoms, 324 k-points, bands at 74 k-points): 5 to 6 s each on 4 vCPUs (AMD EPYC), summing to 16 s.", "Together these used 3.5 vCPU-minutes."]}}